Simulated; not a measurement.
{"material": "amorphous La₀.₉Ga₀.₁O₁.₅ on SiGe", "family": "amorphous insulators on silicon, germanium and other cubic channels", "design": {"channel": "SiGe", "host": "La", "guest": "Ga", "share": 0.1, "nitrogen": 0}, "what": "one periodic stack of partly crystallised La₀.₉Ga₀.₁O₁.₅ and SiGe(001), with two interfaces", "formula": "Ga4La38Ge44O79Si44", "method": "A stack is periodic, with two abrupt interfaces on SiGe(001), and has no native oxide, interlayer, hydrogen or fixed charge. The insulator has just enough extra anions to take the electrons of the faces' cut bonds. The channel is an unstrained, ordered cell of eight atoms, and not a random alloy. The insulator was melted and quenched between the faces by the learned potential PET-MAD, with every mass set to 25 u, under restraints that keep the channel whole, its back bonds free of anions, the anions apart and the film unpolarised. Then r²SCAN relaxed it for up to about eight steps at one k-point, with the channel's inner planes held, and lined up the two sides by the potentials at their atoms. The insulator's edges are medians over 6 cells of the glass alone, which PET-MAD quenched and r²SCAN relaxed. They are from PBE0 with 1/ε∞ of exact exchange, in one snapshot of PET-MAD's zero-point and 300 K vibrations. The channel's edges are HSE06's at r²SCAN's lattice, with the valence edge raised as spin–orbit coupling raises r²SCAN's. The code is our DFT code, but for the channel's lattice and spin–orbit shift and the glass's ε∞, which are VASP's.", "check_against_measurements": {"summary": "This method failed its check, against internal photoemission from one group on 12 channels and photoemission from seven groups on silicon. Between channels, a change in the insulator's conduction edge over the channel's valence edge was 0.68 eV off (root mean square), where 0.5 was allowed and predicting no change gives 0.70. A change of insulator was 0.69 eV off for electrons, against 0.64, and 0.87 for holes, against 0.92. Without silica, both were about twice as far off as predicting no change. Against internal photoemission, the conduction edges of insulators other than silica lay 0.5 eV too low on silicon, on average, and 0.5 eV too high on germanium. Barriers for holes were 0.7 eV too high on average, and Al₂O₃'s and HfO₂'s on silicon 0.9 to 2.3 eV too high. Nine of the alloy channels weren't compared, SiGe among them. The channel's gap, which the barrier for electrons subtracts, is unchecked, as are the density, the permittivity and the bonds.", "properties": {}}, "caveats": ["The potential feels no long-range field, and it sets where the ions near the interface end up, and so the interface's dipole. Melting eight pairs again in r²SCAN moved their mean barriers by up to 0.7 eV, and the standard errors leave that out.", "A stack has a gap if r²SCAN gives it over 0.3 eV at its one k-point. The others are averaged in, and the mean is unsound if they are the majority.", "By our own rule, a cell is partly crystallised if its cations' strongest Bragg peak is over half a perfect crystal's. Glassy ones have 0.15 to 0.4 of it, and some lie between.", "The hybrid's gaps of these glasses can miss those of real films by about 2 eV either way. Silica's is 9.9 eV against a measured 8.9 (Afanas'ev and Stesmans, 2000)."], "this_stack": {"electron_barrier_ev": 2.401, "hole_barrier_ev": 1.928, "r2scan_gap_at_one_k_point_ev": 0.052}, "mean_of_all_stacks": {"electron_barrier_ev": 2.172, "hole_barrier_ev": 2.157, "percent_with_a_gap": 90.0}, "partly_crystallised": true, "strongest_bragg_peak_of_the_cations": 0.581, "mean_atom_of_the_channel_faces": {"bonds_to_insulator_anions": 2.0, "bonds_to_insulator_cations": 0.0, "bonds_along_the_face": 0.0, "share_with_under_four_bonds": 0.062}, "largest_force_left_ev_angstrom": 0.099, "quench_ps": 13.8, "structure_from_learned_potential": {"lattice_angstrom": [[11.106, 0.0, 0.0], [0.0, 11.106, 0.0], [0.0, 0.0, 32.003]], "sites_fractional": [["Si", 0.0009, 0.9681, 0.4287], ["Ge", 0.2686, 0.2674, 0.4335], ["Si", 0.0255, 0.5102, 0.4378], ["Ge", 0.235, 0.7385, 0.4428], ["Si", 0.5212, 0.0056, 0.4305], ["Ge", 0.7278, 0.222, 0.4338], ["Si", 0.4802, 0.4778, 0.4339], ["Ge", 0.7759, 0.7568, 0.4247], ["Si", 0.126, 0.379, 0.3907], ["Ge", 0.3825, 0.1224, 0.3903], ["Si", 0.134, 0.8584, 0.3877], ["Ge", 0.3731, 0.6264, 0.3936], ["Si", 0.6161, 0.3676, 0.3906], ["Ge", 0.8884, 0.1226, 0.3922], ["Si", 0.6252, 0.8719, 0.3866], ["Ge", 0.8913, 0.6074, 0.3884], ["Si", 0.0049, 0.252, 0.3482], ["Ge", 0.2479, 0.9996, 0.3475], ["Si", 0.003, 0.7453, 0.3456], ["Ge", 0.2494, 0.5033, 0.3474], ["Si", 0.5009, 0.2475, 0.3459], ["Ge", 0.7522, 0.0043, 0.3469], ["Si", 0.4992, 0.745, 0.3475], ["Ge", 0.7442, 0.4954, 0.3481], ["Si", 0.1223, 0.125, 0.3037], ["Ge", 0.3778, 0.375, 0.3037], ["Si", 0.1223, 0.625, 0.3037], ["Ge", 0.3778, 0.875, 0.3037], ["Si", 0.6223, 0.125, 0.3037], ["Ge", 0.8778, 0.375, 0.3037], ["Si", 0.6223, 0.625, 0.3037], ["Ge", 0.8778, 0.875, 0.3037], ["Si", 0.0027, 0.0, 0.2603], ["Ge", 0.2472, 0.25, 0.2603], ["Si", 0.0027, 0.5, 0.2603], ["Ge", 0.2472, 0.75, 0.2603], ["Si", 0.5027, 0.0, 0.2603], ["Ge", 0.7472, 0.25, 0.2603], ["Si", 0.5027, 0.5, 0.2603], ["Ge", 0.7472, 0.75, 0.2603], ["Si", 0.1223, 0.375, 0.2169], ["Ge", 0.3778, 0.125, 0.2169], ["Si", 0.1223, 0.875, 0.2169], ["Ge", 0.3778, 0.625, 0.2169], ["Si", 0.6223, 0.375, 0.2169], ["Ge", 0.8778, 0.125, 0.2169], ["Si", 0.6223, 0.875, 0.2169], ["Ge", 0.8778, 0.625, 0.2169], ["Si", 0.0027, 0.25, 0.1735], ["Ge", 0.2472, 0.0, 0.1735], ["Si", 0.0027, 0.75, 0.1735], ["Ge", 0.2472, 0.5, 0.1735], ["Si", 0.5027, 0.25, 0.1735], ["Ge", 0.7472, 0.0, 0.1735], ["Si", 0.5027, 0.75, 0.1735], ["Ge", 0.7472, 0.5, 0.1735], ["Si", 0.1223, 0.125, 0.1301], ["Ge", 0.3778, 0.375, 0.1301], ["Si", 0.1223, 0.625, 0.1301], ["Ge", 0.3778, 0.875, 0.1301], ["Si", 0.6223, 0.125, 0.1301], ["Ge", 0.8778, 0.375, 0.1301], ["Si", 0.6223, 0.625, 0.1301], ["Ge", 0.8778, 0.875, 0.1301], ["Si", 0.0046, 0.9996, 0.0834], ["Ge", 0.249, 0.2496, 0.0852], ["Si", 0.002, 0.5038, 0.087], ["Ge", 0.2457, 0.7527, 0.086], ["Si", 0.502, 0.0036, 0.0867], ["Ge", 0.7502, 0.2493, 0.0844], ["Si", 0.5023, 0.5041, 0.0844], ["Ge", 0.7519, 0.7449, 0.0855], ["Si", 0.1239, 0.3802, 0.0435], ["Ge", 0.3878, 0.1342, 0.0411], ["Si", 0.124, 0.8718, 0.0385], ["Ge", 0.3786, 0.6369, 0.0409], ["Si", 0.629, 0.3835, 0.0409], ["Ge", 0.8887, 0.131, 0.0375], ["Si", 0.6227, 0.8771, 0.0448], ["Ge", 0.9076, 0.6477, 0.0417], ["Si", 0.9939, 0.2849, 0.9957], ["Ge", 0.2742, 0.9923, 0.9977], ["Si", 0.0702, 0.747, 0.9796], ["Ge", 0.2378, 0.5167, 0.9985], ["Si", 0.5287, 0.2433, 0.9972], ["Ge", 0.7294, 0.0186, 0.9996], ["Si", 0.4874, 0.7808, 0.9985], ["Ge", 0.7887, 0.497, 0.0037], ["O", 0.4035, 0.125, 0.8728], ["O", 0.9637, 0.4372, 0.4748], ["La", 0.4392, 0.5565, 0.8089], ["O", 0.1014, 0.1342, 0.7623], ["O", 0.9214, 0.0892, 0.8936], ["La", 0.6587, 0.1192, 0.5401], ["La", 0.2243, 0.1285, 0.6318], ["O", 0.3961, 0.1207, 0.7707], ["O", 0.5924, 0.4209, 0.6734], ["O", 0.2527, 0.0541, 0.946], ["La", 0.0655, 0.9652, 0.7178], ["O", 0.5933, 0.3198, 0.5588], ["O", 0.1837, 0.7997, 0.9517], ["O", 0.3747, 0.0051, 0.6545], ["La", 0.7168, 0.4597, 0.5209], ["La", 0.6974, 0.8213, 0.6186], ["Ga", 0.6879, 0.3961, 0.7228], ["La", 0.8764, 0.8757, 0.5165], ["O", 0.4809, 0.2909, 0.9523], ["O", 0.0563, 0.9965, 0.4737], ["O", 0.9119, 0.8189, 0.5826], ["O", 0.5656, 0.1361, 0.7], ["O", 0.4299, 0.1198, 0.5328], ["O", 0.617, 0.3578, 0.873], ["O", 0.7486, 0.5521, 0.7301], ["O", 0.3684, 0.2656, 0.6116], ["La", 0.7383, 0.7707, 0.9268], ["O", 0.0672, 0.2482, 0.9527], ["La", 0.5452, 0.7634, 0.5035], ["O", 0.349, 0.3618, 0.8091], ["O", 0.0491, 0.9429, 0.8311], ["O", 0.6766, 0.9001, 0.5377], ["La", 0.2675, 0.0134, 0.5111], ["O", 0.8628, 0.3865, 0.5653], ["La", 0.9107, 0.0963, 0.81], ["O", 0.0043, 0.1306, 0.6683], ["O", 0.0115, 0.7451, 0.7261], ["O", 0.9261, 0.3074, 0.7887], ["O", 0.6245, 0.0974, 0.4494], ["La", 0.5508, 0.2346, 0.6378], ["O", 0.9478, 0.7818, 0.9541], ["La", 0.0163, 0.304, 0.7167], ["O", 0.7343, 0.974, 0.946], ["La", 0.7917, 0.7676, 0.7372], ["La", 0.9928, 0.7162, 0.6496], ["La", 0.2824, 0.2628, 0.9186], ["O", 0.6355, 0.8576, 0.6969], ["O", 0.7873, 0.6509, 0.6428], ["O", 0.61, 0.3649, 0.7725], ["O", 0.2357, 0.8959, 0.7555], ["La", 0.2382, 0.036, 0.8118], ["O", 0.1384, 0.2036, 0.8643], ["O", 0.5489, 0.5395, 0.4722], ["La", 0.3736, 0.3217, 0.5412], ["La", 0.2042, 0.4451, 0.627], ["O", 0.8197, 0.7855, 0.8082], ["O", 0.8769, 0.0802, 0.5403], ["O", 0.5435, 0.7254, 0.9556], ["La", 0.0001, 0.2712, 0.527], ["O", 0.1585, 0.4367, 0.7465], ["O", 0.1221, 0.902, 0.6457], ["O", 0.9577, 0.5368, 0.8319], ["O", 0.2767, 0.8776, 0.8706], ["La", 0.8107, 0.447, 0.635], ["La", 0.2246, 0.6607, 0.7329], ["Ga", 0.6715, 0.7452, 0.8321], ["La", 0.9572, 0.0161, 0.6082], ["O", 0.5146, 0.6984, 0.6311], ["O", 0.396, 0.5293, 0.7342], ["O", 0.1042, 0.5987, 0.9735], ["O", 0.1543, 0.3282, 0.5684], ["O", 0.8894, 0.3793, 0.9793], ["O", 0.6332, 0.1465, 0.9829], ["La", 0.4366, 0.9391, 0.9041], ["La", 0.0265, 0.7344, 0.8141], ["O", 0.2297, 0.6193, 0.81], ["O", 0.5821, 0.7064, 0.7843], ["O", 0.4359, 0.5899, 0.8788], ["O", 0.4482, 0.9322, 0.4653], ["O", 0.0521, 0.7165, 0.8828], ["O", 0.7501, 0.72, 0.4775], ["La", 0.4479, 0.9615, 0.7213], ["O", 0.2146, 0.2907, 0.6795], ["O", 0.0004, 0.4733, 0.6529], ["O", 0.2189, 0.2169, 0.4829], ["O", 0.6119, 0.8539, 0.8712], ["La", 0.3438, 0.3229, 0.7366], ["O", 0.6214, 0.6211, 0.5549], ["La", 0.2469, 0.6424, 0.8999], ["O", 0.7557, 0.2685, 0.4851], ["La", 0.0813, 0.93, 0.9045], ["O", 0.7524, 0.5553, 0.9524], ["O", 0.383, 0.3767, 0.4521], ["O", 0.8004, 0.2978, 0.6949], ["La", 0.1242, 0.404, 0.8182], ["O", 0.8635, 0.8971, 0.6626], ["La", 0.5557, 0.4952, 0.9238], ["La", 0.3159, 0.8099, 0.6312], ["O", 0.7033, 0.0831, 0.6155], ["O", 0.38, 0.7662, 0.6995], ["O", 0.1499, 0.05, 0.5673], ["La", 0.5467, 0.6323, 0.6991], ["O", 0.7151, 0.6185, 0.8695], ["O", 0.196, 0.6466, 0.6528], ["O", 0.4047, 0.7705, 0.5571], ["O", 0.1413, 0.4531, 0.8909], ["Ga", 0.4731, 0.6268, 0.5813], ["La", 0.7302, 0.1787, 0.9058], ["La", 0.7617, 0.0728, 0.6926], ["O", 0.1136, 0.6216, 0.4486], ["Ga", 0.0063, 0.2309, 0.8978], ["O", 0.3639, 0.5081, 0.5793], ["La", 0.5216, 0.2192, 0.8207], ["La", 0.9548, 0.5341, 0.9089], ["O", 0.3171, 0.4782, 0.9521], ["La", 0.7813, 0.4286, 0.8223], ["O", 0.4023, 0.893, 0.981], ["O", 0.7165, 0.145, 0.8372], ["O", 0.8832, 0.879, 0.4367], ["O", 0.866, 0.9906, 0.7483], ["O", 0.8827, 0.3364, 0.8859]]}, "structure_after_r2scan": {"lattice_angstrom": [[11.106, 0.0, 0.0], [0.0, 11.106, 0.0], [0.0, 0.0, 32.003]], "sites_fractional": [["Si", 0.9963, 0.9639, 0.4323], ["Ge", 0.2625, 0.2627, 0.4355], ["Si", 0.0201, 0.5063, 0.4386], ["Ge", 0.2281, 0.7322, 0.4469], ["Si", 0.5146, 0.0076, 0.4323], ["Ge", 0.7221, 0.2219, 0.436], ["Si", 0.4705, 0.4762, 0.4344], ["Ge", 0.7702, 0.7555, 0.4269], ["Si", 0.1228, 0.3749, 0.3914], ["Ge", 0.3771, 0.1215, 0.3907], ["Si", 0.131, 0.8565, 0.3892], ["Ge", 0.3664, 0.6271, 0.3928], ["Si", 0.6134, 0.3685, 0.3914], ["Ge", 0.8843, 0.121, 0.3939], ["Si", 0.6199, 0.8708, 0.3884], ["Ge", 0.887, 0.6094, 0.3895], ["Si", 0.0018, 0.2493, 0.3487], ["Ge", 0.2446, 0.9964, 0.348], ["Si", 0.0015, 0.7453, 0.3466], ["Ge", 0.2465, 0.4997, 0.3477], ["Si", 0.4988, 0.2464, 0.3469], ["Ge", 0.7495, 0.0012, 0.3482], ["Si", 0.4972, 0.7439, 0.3478], ["Ge", 0.7433, 0.4946, 0.3484], ["Si", 0.1223, 0.125, 0.3037], ["Ge", 0.3778, 0.375, 0.3037], ["Si", 0.1223, 0.625, 0.3037], ["Ge", 0.3778, 0.875, 0.3037], ["Si", 0.6223, 0.125, 0.3037], ["Ge", 0.8778, 0.375, 0.3037], ["Si", 0.6223, 0.625, 0.3037], ["Ge", 0.8778, 0.875, 0.3037], ["Si", 0.0027, 0.0, 0.2603], ["Ge", 0.2472, 0.25, 0.2603], ["Si", 0.0027, 0.5, 0.2603], ["Ge", 0.2472, 0.75, 0.2603], ["Si", 0.5027, 0.0, 0.2603], ["Ge", 0.7472, 0.25, 0.2603], ["Si", 0.5027, 0.5, 0.2603], ["Ge", 0.7472, 0.75, 0.2603], ["Si", 0.1223, 0.375, 0.2169], ["Ge", 0.3778, 0.125, 0.2169], ["Si", 0.1223, 0.875, 0.2169], ["Ge", 0.3778, 0.625, 0.2169], ["Si", 0.6223, 0.375, 0.2169], ["Ge", 0.8778, 0.125, 0.2169], ["Si", 0.6223, 0.875, 0.2169], ["Ge", 0.8778, 0.625, 0.2169], ["Si", 0.0027, 0.25, 0.1735], ["Ge", 0.2472, 0.0, 0.1735], ["Si", 0.0027, 0.75, 0.1735], ["Ge", 0.2472, 0.5, 0.1735], ["Si", 0.5027, 0.25, 0.1735], ["Ge", 0.7472, 0.0, 0.1735], ["Si", 0.5027, 0.75, 0.1735], ["Ge", 0.7472, 0.5, 0.1735], ["Si", 0.1223, 0.125, 0.1301], ["Ge", 0.3778, 0.375, 0.1301], ["Si", 0.1223, 0.625, 0.1301], ["Ge", 0.3778, 0.875, 0.1301], ["Si", 0.6223, 0.125, 0.1301], ["Ge", 0.8778, 0.375, 0.1301], ["Si", 0.6223, 0.625, 0.1301], ["Ge", 0.8778, 0.875, 0.1301], ["Si", 0.0034, 0.9991, 0.0848], ["Ge", 0.2472, 0.2507, 0.0864], ["Si", 0.0021, 0.5038, 0.0879], ["Ge", 0.2456, 0.7519, 0.0872], ["Si", 0.4978, 0.0067, 0.0875], ["Ge", 0.7487, 0.2498, 0.0861], ["Si", 0.4991, 0.5062, 0.0859], ["Ge", 0.7488, 0.7484, 0.0872], ["Si", 0.1221, 0.3789, 0.0446], ["Ge", 0.383, 0.1377, 0.0417], ["Si", 0.1217, 0.8693, 0.0414], ["Ge", 0.3735, 0.6329, 0.0416], ["Si", 0.6255, 0.3848, 0.0445], ["Ge", 0.8859, 0.1305, 0.0403], ["Si", 0.6181, 0.8767, 0.0474], ["Ge", 0.9006, 0.6465, 0.0444], ["Si", 0.9862, 0.2848, 0.9988], ["Ge", 0.2674, 0.9916, 0.001], ["Si", 0.0706, 0.7485, 0.9821], ["Ge", 0.2309, 0.5143, 0.9988], ["Si", 0.5266, 0.25, 0.9996], ["Ge", 0.7241, 0.0211, 0.0047], ["Si", 0.4812, 0.7814, 0.002], ["Ge", 0.7811, 0.4971, 0.0074], ["O", 0.4027, 0.1207, 0.8819], ["O", 0.9562, 0.4329, 0.475], ["La", 0.423, 0.537, 0.8123], ["O", 0.0692, 0.126, 0.7644], ["O", 0.8983, 0.0885, 0.8989], ["La", 0.6406, 0.1112, 0.5426], ["La", 0.1972, 0.1337, 0.628], ["O", 0.3678, 0.1061, 0.7721], ["O", 0.5604, 0.4181, 0.6734], ["O", 0.2387, 0.0503, 0.9503], ["La", 0.029, 0.9527, 0.7201], ["O", 0.569, 0.3201, 0.558], ["O", 0.1801, 0.7945, 0.952], ["O", 0.3267, 0.9984, 0.6563], ["La", 0.6932, 0.4583, 0.5216], ["La", 0.6698, 0.8011, 0.6138], ["Ga", 0.6517, 0.384, 0.7216], ["La", 0.8643, 0.8695, 0.5189], ["O", 0.4867, 0.2979, 0.9541], ["O", 0.049, 0.9892, 0.478], ["O", 0.8789, 0.796, 0.5842], ["O", 0.5307, 0.1284, 0.6979], ["O", 0.4058, 0.1127, 0.5454], ["O", 0.5656, 0.3932, 0.8608], ["O", 0.7217, 0.5279, 0.7402], ["O", 0.3389, 0.2821, 0.6146], ["La", 0.7341, 0.7752, 0.9327], ["O", 0.0524, 0.2422, 0.9559], ["La", 0.5323, 0.7609, 0.5018], ["O", 0.3156, 0.345, 0.8116], ["O", 0.0156, 0.9454, 0.8355], ["O", 0.661, 0.8926, 0.539], ["La", 0.2628, 0.9913, 0.5174], ["O", 0.8399, 0.3842, 0.5645], ["La", 0.8774, 0.0921, 0.8108], ["O", 0.9711, 0.1163, 0.6695], ["O", 0.9694, 0.7326, 0.7291], ["O", 0.8924, 0.3024, 0.789], ["O", 0.6169, 0.1003, 0.4511], ["La", 0.521, 0.2312, 0.6368], ["O", 0.9424, 0.7921, 0.9628], ["La", 0.9858, 0.2965, 0.7164], ["O", 0.7278, 0.9768, 0.9519], ["La", 0.7539, 0.7564, 0.7432], ["La", 0.954, 0.6946, 0.6547], ["La", 0.2716, 0.2518, 0.9187], ["O", 0.5972, 0.8462, 0.7042], ["O", 0.7432, 0.6319, 0.6474], ["O", 0.5647, 0.3461, 0.7686], ["O", 0.18, 0.8674, 0.7646], ["La", 0.2054, 0.0291, 0.8118], ["O", 0.1189, 0.1939, 0.8694], ["O", 0.5343, 0.5409, 0.4731], ["La", 0.352, 0.3172, 0.5416], ["La", 0.1714, 0.4397, 0.6263], ["O", 0.7991, 0.7863, 0.8126], ["O", 0.862, 0.072, 0.5433], ["O", 0.5385, 0.7267, 0.9599], ["La", 0.9708, 0.2616, 0.5252], ["O", 0.1306, 0.4295, 0.7482], ["O", 0.0783, 0.8751, 0.6525], ["O", 0.9296, 0.5353, 0.8312], ["O", 0.2472, 0.8821, 0.8705], ["La", 0.7781, 0.4301, 0.6339], ["La", 0.1956, 0.6506, 0.7347], ["Ga", 0.6578, 0.7412, 0.8397], ["La", 0.9402, 0.9931, 0.6115], ["O", 0.4705, 0.6972, 0.6286], ["O", 0.3706, 0.5263, 0.7373], ["O", 0.0942, 0.5996, 0.9811], ["O", 0.1213, 0.2871, 0.5724], ["O", 0.8806, 0.3799, 0.9852], ["O", 0.6323, 0.1512, 0.9901], ["La", 0.4126, 0.9196, 0.9051], ["La", 0.0083, 0.7393, 0.8151], ["O", 0.2023, 0.6037, 0.8177], ["O", 0.5724, 0.6835, 0.7947], ["O", 0.4172, 0.6153, 0.8803], ["O", 0.4444, 0.9408, 0.4695], ["O", 0.0177, 0.7196, 0.8861], ["O", 0.7423, 0.7141, 0.4792], ["La", 0.4169, 0.9565, 0.7196], ["O", 0.1819, 0.2866, 0.6805], ["O", 0.9652, 0.4595, 0.6551], ["O", 0.2157, 0.2122, 0.4848], ["O", 0.604, 0.854, 0.8784], ["La", 0.3162, 0.3172, 0.737], ["O", 0.5919, 0.6216, 0.5565], ["La", 0.2177, 0.6329, 0.8964], ["O", 0.7497, 0.2661, 0.4876], ["La", 0.0591, 0.9315, 0.9066], ["O", 0.7372, 0.5559, 0.9582], ["O", 0.3754, 0.3749, 0.4529], ["O", 0.7647, 0.2867, 0.694], ["La", 0.0968, 0.3977, 0.8194], ["O", 0.8221, 0.8842, 0.662], ["La", 0.542, 0.5061, 0.9204], ["La", 0.2696, 0.8087, 0.6294], ["O", 0.6705, 0.0823, 0.6149], ["O", 0.3429, 0.7615, 0.7001], ["O", 0.1497, 0.9849, 0.5752], ["La", 0.5102, 0.6292, 0.6951], ["O", 0.7106, 0.6213, 0.8785], ["O", 0.1636, 0.6326, 0.6546], ["O", 0.3788, 0.7765, 0.5517], ["O", 0.1087, 0.4464, 0.8931], ["Ga", 0.434, 0.63, 0.5773], ["La", 0.7065, 0.1684, 0.9079], ["La", 0.7284, 0.0596, 0.6912], ["O", 0.1128, 0.6119, 0.4524], ["Ga", 0.9846, 0.2308, 0.9011], ["O", 0.3224, 0.5121, 0.5749], ["La", 0.4941, 0.2117, 0.8206], ["La", 0.9187, 0.5304, 0.9055], ["O", 0.3024, 0.4735, 0.9518], ["La", 0.7519, 0.4389, 0.8128], ["O", 0.396, 0.8938, 0.9859], ["O", 0.6874, 0.1435, 0.8406], ["O", 0.8779, 0.8759, 0.4393], ["O", 0.8308, 0.9845, 0.7498], ["O", 0.8539, 0.3295, 0.8902]]}, "definitions": "The barrier for holes is the channel's valence edge less the insulator's, and that for electrons is the insulator's conduction edge less the channel's. By our own rule, the glass's valence edge passes over one filled level for every 20 anions, which in oxides usually puts it 0.2 to 0.7 eV under the highest, and with nitrogen can put it further. Its conduction edge passes over up to as many empty levels that are spread over fewer than ten atoms.", "run_times": ["r²SCAN and HSE06 on the channel's crystal in our DFT code (8 atoms): 40 s on 16 vCPUs (AMD EPYC).", "melt, quench and vibrations of the glass with PET-MAD, 6 runs (95 atoms): 1,772 to 2,278 s each on 4 vCPUs (AMD EPYC, Intel Xeon).", "r²SCAN relaxation of the glass in our DFT code, 6 runs (95 atoms): 140 to 1,035 s each on 16 vCPUs (AMD EPYC).", "levels of the glass in our DFT code, once with HSE06 and twice with dielectric-dependent PBE0, 6 runs (95 atoms): 300 to 562 s each on 16 vCPUs (AMD EPYC, Intel Xeon).", "melt and quench of the insulator on the channel with PET-MAD, 10 runs (209 atoms): 500 to 1,359 s each on 16 vCPUs (AMD EPYC, Intel Xeon).", "r²SCAN relaxation of the stack in our DFT code, 10 runs (209 atoms): 167 to 677 s each on 16 vCPUs (AMD EPYC, Intel Xeon)."]}